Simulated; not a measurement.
{"formula": "MgTe", "space_group": "P4/nmm", "property": "spin–orbit splittings at the band edges", "method": {"name": "r²SCAN with spin–orbit coupling", "program": "dft", "known_error": "In our tests on 11 semiconductors with no atom heavier than tellurium, r²SCAN's split-off energies were typically 5% under the measured ones (in Carrier and Wei, arXiv:cond-mat/0403409), while its gaps are usually too narrow, and its spin splittings have had only one test against measurement (Sakano et al., arXiv:1205.3005)."}, "notes": ["The bands, and so the gap, were made self-consistent with spin–orbit coupling, with no atom moved.", "The crystal has an inversion, which with time reversal keeps every level twofold, so no band's spins are split.", "The remaining notes are on the crystal's structure and ground state.", "The gap in r²SCAN+rVV10 is typically 20 to 30% too narrow, by our tests.", "With spin–orbit coupling a gap in r²SCAN+rVV10 is usually too narrow, so it needn't be nearer the real one than the gap without."], "caution": "Some of these results are doubtful; see the notes after them.", "structure": {"origin_choice": 2, "cell": {"a": 4.774, "c": 5.514}, "sites": [["Mg", "2a", 0.75, 0.25, 0], ["Te", "2c", 0.25, 0.25, 0.2755]], "relaxed_in": "r²SCAN+rVV10", "starting_structure": "a calculated one from the Alexandria database"}, "values": {"r²SCAN_gap_without_the_coupling_eV": 2.39, "r²SCAN_gap_with_the_coupling_eV": 2.22, "valence_top_at": "Γ", "conduction_bottom_at": "Γ", "valence_spin_splitting_meV": 0, "valence_spin_splitting_coefficient_α_eV_Å": 0, "conduction_spin_splitting_meV": 0, "conduction_spin_splitting_coefficient_α_eV_Å": 0}, "measured": ["Measured on MgTe (F-43m): band gap 3.67 eV (2 K).", "Measured on MgTe (F-43m): band gap 3.5 eV (quoted in the Experimental column of Table 1).", "Measured on MgTe (phase not stated): band gap 3.6 eV."], "ground_state": {"method": "r²SCAN+rVV10", "program": "dft", "energy_above_hull_meV_per_atom": 96, "magnetic_order": "none"}, "notes_on_the_results": {"notes": ["Without the coupling, the valence edge at Γ has three levels within 359 meV. With it, the second pair of levels there lies 271 meV lower than the first, and the third 1.02 eV lower. The closest fit to one threefold level has a split-off energy of 837 meV. That doesn't count as a value, since levels so far apart may be unrelated, and fit by chance.", "Without the coupling, the conduction edge isn't a threefold level that lies clear of the other bands, so it gets no split-off energy.", "The remaining notes are on the crystal's structure and ground state.", "The crystal lies 96 meV per atom above another structure of this formula, a measured one (COD 1538744) in space group P6_3mc."]}, "run_times": {"this_property": ["r²SCAN single point, 2 runs (4 atoms): 7 s (64 k-points) and 8 s (288 k-points) on 4 vCPUs (Intel Xeon).", "r²SCAN single point with band energies, 2 runs (4 atoms, 64 k-points): 6 s (bands at 12 k-points) and 9 s (bands at 68 k-points) on 4 vCPUs (Intel Xeon).", "r²SCAN+SOC single point with band energies (4 atoms, 64 k-points, with a search for the band edges over many further k-points): 5 s on 16 vCPUs (AMD EPYC).", "Together these used 3.3 vCPU-minutes."]}}